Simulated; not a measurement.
{"formula": "Cr5Ir6Ga", "space_group": "Immm", "property": "magnetic ground state among collinear orders", "method": {"name": "r²SCAN", "program": "dft", "known_error": "On metals of V to Ni other than oxides and halides in our tests, it told rightly whether a magnet has a net moment or is an antiferromagnet in 82 of 96, made strong magnets' net moments 14% too large on average, and gave moments to 13 of 22 that have no magnetic order. Its competing phases and elements may have used any of our builds. Put on one zero, their energies agreed within 0.13 meV per atom in nine of ten, but about one magnetic run in fifty ended in another state."}, "notes": ["The moments are spins alone, and a site's is that within a sphere whose radius is about 0.4 of its atom's shortest bond.", "A label such as Cr1 counts that element's sites, in the structure's order.", "The values with spin–orbit coupling rest on a further run, with no atom moved and the spins started along c. All the others leave it out.", "Plain r²SCAN's moments in the antiferromagnetic metals that we tested were about right where the measured ones are large, but 1 to 2 μB too high where those are about 2 μB or less. Plain r²SCAN also gives moments, small or large, to many metals that have no magnetic order.", "r²SCAN's large moments on Cr made several metals' volumes over 5% too large in our tests."], "caution": "Some of these results are doubtful; see the notes after them.", "values": {"magnetic_order": "antiferromagnetic", "kind_of_order_is_decided_in_this_method": true, "net_moment_μB_per_formula_unit": 0.0, "site_moments_μB": {"Cr1": [2.61, -2.61], "Cr2": [2.49, -2.49], "Cr3": [2.66, -2.66]}, "with_spin_orbit": {"sizes_of_spin_moments_μB": {"Cr": {"from": 2.49, "to": 2.66}}}, "without_it_on_the_same_k_points": {"sizes_of_spin_moments_μB": {"Cr": {"from": 2.49, "to": 2.67}}}, "list_of_orders": [{"order": "the ground state's order (spins opposed in all of the Cr1–Cr3 pairs at 2.70 Å, all of the Cr2–Cr3 pairs at 2.73 Å and none at 3.57 Å)", "energy_meV_per_magnetic_atom": -239}, {"order": "spins opposed in all of the Cr1–Cr3 pairs at 2.70 Å, all of the Cr2–Cr3 pairs at 2.73 Å and all at 3.57 Å", "energy_meV_per_magnetic_atom": -148}, {"order": "spins opposed in all of the Cr1–Cr3 pairs at 2.70 Å, none of the Cr2–Cr3 pairs at 2.73 Å and none at 3.57 Å", "energy_meV_per_magnetic_atom": -131}, {"order": "parallel spins", "energy_meV_per_magnetic_atom": 0}]}, "structure": {"cell": {"a": 3.915, "b": 7.127, "c": 11.767}, "sites": [["Cr", "2a", 0, 0, 0], ["Cr", "4i", 0, 0, 0.3199], ["Cr", "4j", 0.5, 0, 0.1579], ["Ir", "4h", 0, 0.2361, 0.5], ["Ir", "8l", 0, 0.257, 0.1673], ["Ga", "2d", 0.5, 0, 0.5]], "relaxed_in": "r²SCAN", "starting_structure": "a calculated one from the Alexandria database"}, "ground_state": {"method": "r²SCAN", "program": "dft", "energy_above_hull_meV_per_atom": 0}, "notes_on_the_results": {"notes": ["By their coarse meshes of k-points, the list's energies can be several meV off.", "Spins are opposed in all of the Cr1–Cr3 pairs at 2.70 Å and in all of the Cr2–Cr3 pairs at 2.73 Å. The spins form alternating (100) layers, 2.0 Å apart.", "This is the lowest state found from 34 collinear starts. The list's distances and energies, per Cr, are from rougher runs with fewer k-points, on one structure close to the final one. With the two compared states relaxed and with the full k-points, this state lies 203 meV per Cr below parallel spins. The list leaves out further states, from −101 up."]}}